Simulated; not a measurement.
{"series": "Hf0.5Zr0.5O2 with 2 X on cation sites, 1 Si on cation sites and 1 anion vacancy, in a cell of 32 formula units, stress-free", "what_changes": "the element X", "about": "These values are gathered from the members' own records, and the series may have further members that aren't given here. A pair of members is compared in the methods that have both. The methods disagree on it if two put it in opposite orders, each by more than any stated margin, and it's otherwise too close to tell if one is within that margin. Signs are counted likewise. A percentage is null where the mean size is within the margin. Agreement between methods doesn't show that they're right.", "quantities": [{"quantity": "the monoclinic (P2₁/c) phase's energy over the polar phase's, in meV per formula unit", "methods_and_checks": ["DFT, from structures that the learned potential PET-MAD proposed. Each semilocal functional has its own relaxations, and any other method is a single point on those of r²SCAN+rVV10. The nearest checks against measurements follow, for r²SCAN+rVV10. The tetragonal phase's energy over the monoclinic's at 0 K, against the heats of that change in hot HfO2 and ZrO2: 28% too high on 2 values (mark 30%); the change is 98% off. This missed our marks. Whether the dopants with which one lab found a high remanent polarisation (Y, La, Sr, Ba, Nd, Sm and Er) favour polar over monoclinic HfO2, at 6.25%, more than those with a low one (Al, Ga, In, Mg, Co and Ni): 42 of 42 pairs go the right way. This met our marks. The order within either group wasn't tested. Which way HfO2's phases move with more Y, Sr, Ba, Mg or Ce, against experiment: 5 of 6 go the right way. This met our marks. The wrong one is Mg's."], "members": [{"member": "Al", "note": "Its own record lists a doubt. The cell that is listed as the polar phase is strongly distorted, and lies 25% of the way to the tetragonal phase.", "r²SCAN": -43.4, "PBEsol": -39.4, "LDA": -23.3, "HSE06": -56.5}, {"member": "La", "r²SCAN+rVV10": -15.9, "r²SCAN": -32.6, "PBEsol": -32.8, "HSE06": -44.6}, {"member": "Gd", "r²SCAN+rVV10": -22.2, "r²SCAN": -40.6, "PBEsol": -42.0, "LDA": -27.9, "HSE06": -54.5}]}, {"quantity": "the tetragonal (P4₂/nmc) phase's energy over the polar phase's, in meV per formula unit", "methods_and_checks": ["DFT, from structures that the learned potential PET-MAD proposed. Each semilocal functional has its own relaxations, and any other method is a single point on those of r²SCAN+rVV10. The nearest checks against measurements follow, for r²SCAN+rVV10. The tetragonal phase's energy over the monoclinic's at 0 K, against the heats of that change in hot HfO2 and ZrO2: 28% too high on 2 values (mark 30%); the change is 98% off. This missed our marks. Whether the dopants with which one lab found a high remanent polarisation (Y, La, Sr, Ba, Nd, Sm and Er) favour polar over monoclinic HfO2, at 6.25%, more than those with a low one (Al, Ga, In, Mg, Co and Ni): 42 of 42 pairs go the right way. This met our marks. The order within either group wasn't tested. Which way HfO2's phases move with more Y, Sr, Ba, Mg or Ce, against experiment: 5 of 6 go the right way. This met our marks. The wrong one is Mg's."], "members": [{"member": "Al", "note": "Its own record lists a doubt. The cell that is listed as the polar phase is strongly distorted, and lies 25% of the way to the tetragonal phase. The cell that is listed as tetragonal is so only on average. It has distorted with the cell's own period, and only 39% of the Hf and Zr that could have eight bonds keep them. An undistorted tetragonal phase would lie higher.", "r²SCAN": -39.2, "PBEsol": -31.2, "LDA": -33.4, "HSE06": -40.9}, {"member": "La", "r²SCAN+rVV10": -23.1, "r²SCAN": -16.7, "PBEsol": -23.0, "HSE06": -16.8}, {"member": "Gd", "note": "Its own record lists a doubt. Of the Hf and Zr that could have eight bonds in the tetragonal cell, fewer keep them in r²SCAN (51%) than in r²SCAN+rVV10 (83%). So that cell has distorted there, and part of the difference between the functionals is one of structure.", "r²SCAN+rVV10": -17.7, "PBEsol": -17.6, "LDA": -31.8, "HSE06": -14.4}]}, {"quantity": "the polar phase's gap, in eV", "methods_and_checks": ["DFT, from structures that the learned potential PET-MAD proposed. Each semilocal functional has its own relaxations, and any other method is a single point on those of r²SCAN+rVV10. The gap counts a defect's level. The nearest checks against measurements follow. The HSE06 gap, against a film of Hf0.5Zr0.5O2: 6% too high on 1 value (mark 10%). This met our marks."], "members": [{"member": "Al", "note": "Its own record lists a doubt. The cell that is listed as the polar phase is strongly distorted, and lies 25% of the way to the tetragonal phase.", "r²SCAN+rVV10": 4.07, "r²SCAN": 4.09, "PBEsol": 3.63, "LDA": 3.63, "HSE06": 5.2}, {"member": "La", "r²SCAN+rVV10": 4.31, "r²SCAN": 4.33, "PBEsol": 3.81, "LDA": 3.8, "HSE06": 5.44}, {"member": "Gd", "r²SCAN+rVV10": 4.14, "r²SCAN": 4.18, "PBEsol": 3.67, "LDA": 3.67, "HSE06": 5.25}], "agreement": {"margin": 0.03, "all methods": {"on_each_member's_sign": {"agree": 3, "disagree": 0}, "on_each_pair's_order": {"agree": 3, "disagree": 0}}, "r²SCAN against r²SCAN+rVV10": {"on_each_member's_sign": {"agree": 3, "disagree": 0}, "on_each_pair's_order": {"agree": 3, "disagree": 0}, "mean_difference": 0.0267, "mean_absolute_difference_as_percent_of_the_mean_size": 0.6, "mean_absolute_difference_in_changes_between_members_as_percent_of_their_mean_size": 8.3}, "PBEsol against r²SCAN+rVV10": {"on_each_member's_sign": {"agree": 3, "disagree": 0}, "on_each_pair's_order": {"agree": 3, "disagree": 0}, "mean_difference": -0.47, "mean_absolute_difference_as_percent_of_the_mean_size": 11.3, "mean_absolute_difference_in_changes_between_members_as_percent_of_their_mean_size": 25.0}, "LDA against r²SCAN+rVV10": {"on_each_member's_sign": {"agree": 3, "disagree": 0}, "on_each_pair's_order": {"agree": 3, "disagree": 0}, "mean_difference": -0.473, "mean_absolute_difference_as_percent_of_the_mean_size": 11.3, "mean_absolute_difference_in_changes_between_members_as_percent_of_their_mean_size": 29.2}, "HSE06 against r²SCAN+rVV10": {"on_each_member's_sign": {"agree": 3, "disagree": 0}, "on_each_pair's_order": {"agree": 3, "disagree": 0}, "mean_difference": 1.12, "mean_absolute_difference_as_percent_of_the_mean_size": 26.9, "mean_absolute_difference_in_changes_between_members_as_percent_of_their_mean_size": 8.3}}}, {"quantity": "the barrier to uniform reversal by the tetragonal structure, in meV per formula unit", "methods_and_checks": ["DFT, from structures that the learned potential PET-MAD proposed. Each semilocal functional has its own relaxations, and any other method is a single point on those of r²SCAN+rVV10. A barrier is its top over the starting state, so it leaves out the larger climb from any lower structure on the way. Barriers have no measured values. The nearest checks against measurements follow, for r²SCAN+rVV10. The steepest slope of a uniform reversal's energy against its polarisation, on the route where it's least, against the coercive fields along c of (111) HfO2 films with Ce, Y or Zr: 7.7 times as large on 5 values (mark 50%). This missed our marks. Films switch by nuclei and moving walls."], "members": [{"member": "Al", "note": "No value, as the reversed state relaxed to a structure nearer to the tetragonal phase."}, {"member": "La", "note": "Its own record lists a doubt. On the route by the tetragonal structure, in r²SCAN+rVV10, r²SCAN, PBEsol and LDA, an atom ends on another site than its own, as when it fills a vacancy. That hop is part of the route's energies and of the charge that it moves.", "r²SCAN": 34.5, "PBEsol": 33.5, "LDA": 27.6, "HSE06": 33.3}, {"member": "Gd", "r²SCAN+rVV10": 45.8, "r²SCAN": 44.7, "PBEsol": 42.1, "LDA": 39.4, "HSE06": 44.5}]}, {"quantity": "the barrier to uniform reversal across the cation planes, in meV per formula unit", "methods_and_checks": ["DFT, from structures that the learned potential PET-MAD proposed. Each semilocal functional has its own relaxations, and any other method is a single point on those of r²SCAN+rVV10. A barrier is its top over the starting state, so it leaves out the larger climb from any lower structure on the way. Barriers have no measured values. The nearest checks against measurements follow, for r²SCAN+rVV10. The steepest slope of a uniform reversal's energy against its polarisation, on the route where it's least, against the coercive fields along c of (111) HfO2 films with Ce, Y or Zr: 7.7 times as large on 5 values (mark 50%). This missed our marks. Films switch by nuclei and moving walls."], "members": [{"member": "Al", "note": "Its own record lists a doubt. The cell that is listed as the polar phase is strongly distorted, and lies 25% of the way to the tetragonal phase.", "r²SCAN": 165.2, "PBEsol": 151.8, "LDA": 151.4, "HSE06": 177.4}, {"member": "La", "note": "Its own record lists a doubt. On the route across the cation planes, in r²SCAN+rVV10, r²SCAN, PBEsol and LDA, an atom ends on another site than its own, as when it fills a vacancy. That hop is part of the route's energies and of the charge that it moves.", "r²SCAN+rVV10": 140.4, "r²SCAN": 151.2, "PBEsol": 130.9, "LDA": 126.9, "HSE06": 167.1}, {"member": "Gd", "r²SCAN+rVV10": 135.6, "r²SCAN": 147.5, "PBEsol": 133.3, "LDA": 129.6, "HSE06": 163.9}]}, {"quantity": "the barrier on the lowest free path found, in meV per formula unit", "methods_and_checks": ["DFT, from structures that the learned potential PET-MAD proposed. Each semilocal functional has its own relaxations, and any other method is a single point on those of r²SCAN+rVV10. A barrier is its top over the starting state, so it leaves out the larger climb from any lower structure on the way. On a free path the rows of atoms needn't reverse in step, so its barrier depends on the cell's size. The main method is r²SCAN+rVV10. The other methods have only the saddle that is highest in the main one. Barriers have no measured values. The nearest checks against measurements follow, for r²SCAN+rVV10. The steepest slope of a uniform reversal's energy against its polarisation, on the route where it's least, against the coercive fields along c of (111) HfO2 films with Ce, Y or Zr: 7.7 times as large on 5 values (mark 50%). This missed our marks. Films switch by nuclei and moving walls."], "members": [{"member": "Al", "note": "Not every route had a reversed state to search towards. Its own record lists a doubt. The cell that is listed as the polar phase is strongly distorted, and lies 25% of the way to the tetragonal phase.", "r²SCAN": 16.6, "PBEsol": 20.9, "LDA": 22.9, "HSE06": 16.5}, {"member": "La", "note": "The free path began as the route by the tetragonal structure. Its own record lists a doubt. On the route by the tetragonal structure, in r²SCAN+rVV10, r²SCAN, PBEsol and LDA, an atom ends on another site than its own, as when it fills a vacancy. That hop is part of the route's energies and of the charge that it moves.", "r²SCAN+rVV10": 18.8, "r²SCAN": 16.5, "PBEsol": 15.1, "LDA": 17.4, "HSE06": 14.6}, {"member": "Gd", "note": "The free path began as the route with the layers changing roles. Its own record lists a doubt. On the route with the layers changing roles, in r²SCAN+rVV10, r²SCAN and PBEsol, an atom ends on another site than its own, as when it fills a vacancy. That hop is part of the route's energies and of the charge that it moves.", "r²SCAN+rVV10": 26.4, "r²SCAN": 22.9, "PBEsol": 22.7, "LDA": 22.8, "HSE06": 22.5}]}, {"quantity": "the polarisation that reverses by the tetragonal structure, in μC/cm²", "methods_and_checks": ["DFT, from structures that the learned potential PET-MAD proposed. Each semilocal functional has its own relaxations, and any other method is a single point on those of r²SCAN+rVV10. The nearest checks against measurements follow, for r²SCAN+rVV10. The polarisation by the tetragonal route, against spontaneous ones inferred from Y-doped HfO2 films: 12% off on 3 values (mark 20%). This met our marks. That polarisation, against √3 times the remanent one of (111) HfO2 films with Ce, Y or Zr: 2.1 times as large on 5 values (mark 20%); the changes are 46% off; 2 of 2 go the right way. This missed our marks. A remanent value counts only the part of a film that is polar and switches."], "members": [{"member": "Al", "note": "No value, as the reversed state relaxed to a structure nearer to the tetragonal phase."}, {"member": "La", "note": "Its own record lists a doubt. On the route by the tetragonal structure, in r²SCAN+rVV10, r²SCAN, PBEsol and LDA, an atom ends on another site than its own, as when it fills a vacancy. That hop is part of the route's energies and of the charge that it moves.", "r²SCAN+rVV10": 45.7, "r²SCAN": 44.2, "PBEsol": 46.3, "LDA": 48.0}, {"member": "Gd", "r²SCAN+rVV10": 43.3, "r²SCAN": 42.0, "PBEsol": 44.5, "LDA": 45.8}], "agreement": {"margin": 0.3, "all methods": {"on_each_member's_sign": {"agree": 2, "disagree": 0}, "on_each_pair's_order": {"agree": 1, "disagree": 0}}, "r²SCAN against r²SCAN+rVV10": {"on_each_member's_sign": {"agree": 2, "disagree": 0}, "on_each_pair's_order": {"agree": 1, "disagree": 0}, "mean_difference": -1.4, "mean_absolute_difference_as_percent_of_the_mean_size": 3.1, "mean_absolute_difference_in_changes_between_members_as_percent_of_their_mean_size": 8.3}, "PBEsol against r²SCAN+rVV10": {"on_each_member's_sign": {"agree": 2, "disagree": 0}, "on_each_pair's_order": {"agree": 1, "disagree": 0}, "mean_difference": 0.9, "mean_absolute_difference_as_percent_of_the_mean_size": 2.0, "mean_absolute_difference_in_changes_between_members_as_percent_of_their_mean_size": 25.0}, "LDA against r²SCAN+rVV10": {"on_each_member's_sign": {"agree": 2, "disagree": 0}, "on_each_pair's_order": {"agree": 1, "disagree": 0}, "mean_difference": 2.4, "mean_absolute_difference_as_percent_of_the_mean_size": 5.4, "mean_absolute_difference_in_changes_between_members_as_percent_of_their_mean_size": 8.3}}}, {"quantity": "the polarisation that reverses across the cation planes, in μC/cm²", "methods_and_checks": ["DFT, from structures that the learned potential PET-MAD proposed. Each semilocal functional has its own relaxations, and any other method is a single point on those of r²SCAN+rVV10. The nearest checks against measurements follow, for r²SCAN+rVV10. The polarisation by the tetragonal route, against spontaneous ones inferred from Y-doped HfO2 films: 12% off on 3 values (mark 20%). This met our marks. That polarisation, against √3 times the remanent one of (111) HfO2 films with Ce, Y or Zr: 2.1 times as large on 5 values (mark 20%); the changes are 46% off; 2 of 2 go the right way. This missed our marks. A remanent value counts only the part of a film that is polar and switches."], "members": [{"member": "Al", "note": "Its own record lists a doubt. The cell that is listed as the polar phase is strongly distorted, and lies 25% of the way to the tetragonal phase.", "r²SCAN": 83.3, "PBEsol": 80.7, "LDA": 79.8}, {"member": "La", "note": "Its own record lists a doubt. On the route across the cation planes, in r²SCAN+rVV10, r²SCAN, PBEsol and LDA, an atom ends on another site than its own, as when it fills a vacancy. That hop is part of the route's energies and of the charge that it moves.", "r²SCAN+rVV10": 70.1, "r²SCAN": 71.7, "PBEsol": 71.2, "LDA": 72.6}, {"member": "Gd", "r²SCAN+rVV10": 71.2, "r²SCAN": 72.0, "PBEsol": 70.6, "LDA": 71.0}]}]}